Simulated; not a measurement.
{"formula": "Ca2MgCu", "space_group": "Cmcm", "property": "optical response and colour of a metal", "method": {"name": "r²SCAN", "program": "dft", "known_error": "In our tests on 21 metals, its reflectance near 633 nm missed the measured one by 4 percentage points in the median, but by 19 to 28 in copper, TiN and AuAl₂, and in an earlier test by 38 in VN."}, "notes": ["The spectrum is that of independent particles, without local fields or spin–orbit coupling. The free electrons' damping isn't calculated, but taken as 0.1 eV. The transitions between bands are smeared by 0.1 eV, and their lifetimes, which would smooth peaks and dips, are left out.", "A reflectance is a flat surface's at normal incidence, and the colour is that of its mirror reflection in daylight. They and ε are means over polarisations. The film is free-standing and has that mean ε, and the sunlight is AM1.5G. The sphere is far smaller than the wavelength, and a value for a range is a mean over photon energy.", "r²SCAN puts the filled d bands of Cu too high, so any transitions from them begin too low, in a true metal by some tenths of an eV.", "The lowest plasmon is taken as the first energy at which ε₁ rises through zero with an ε₂ under 2, or under 5 if that zero is sharp. The strongest peak of energy loss can lie far higher. Over 8 eV ε₁ often grazes zero, so the plasmon can be many eV wide, and another zero could have counted. Its energy hasn't been tested against measurement."], "values": {"unscreened_plasma_energy_of_free_electrons_eV": 4.24, "least_unscreened_plasma_energy_over_polarisations_eV": 4.11, "polarisation_of_plasmon_and_onset": "none, as they are those of the mean ε", "lowest_plasmon_eV": 9.76, "interband_onset_eV": null, "reflectance_percent": {"450 nm": 60, "550 nm": 65, "633 nm": 66, "650 nm": 66}, "permittivity_at_633_nm": {"ε1": -9.2, "ε2": 9.9}, "interband_ε2": {"0.5 eV": 95, "0.75 eV": 41, "1 eV": 26, "1.25 eV": 16, "1.5 eV": 9.5, "2 eV": 9.2, "3 eV": 4.4, "5 eV": 3.0}, "plasmonic_quality_−ε1/ε2_at_633_nm": 0.93, "colour_CIELAB": {"L*": 85, "a*": -2, "b*": 5, "C*": 5}, "sunlight_absorbed_by_an_opaque_piece_percent": 29, "daylight_through_a_10_nm_film_percent": 43, "width_of_hyperbolic_range_eV": 0.0, "absorption_of_a_small_sphere_in_water_um2_per_um3": {"400 to 700 nm": 39, "700 to 1350 nm": 5.7}, "mean_interband_ε2_from_800_to_2500_nm": 32}, "structure": {"cell": {"a": 3.706, "b": 12.583, "c": 9.272}, "sites": [["Ca", "8f", 0, 0.1345, 0.0646], ["Mg", "4c", 0, 0.4233, 0.25], ["Cu", "4c", 0, 0.7695, 0.25]], "relaxed_in": "r²SCAN", "starting_structure": "a calculated one from the Alexandria database"}, "ground_state": {"method": "r²SCAN", "program": "dft", "energy_above_hull_meV_per_atom": 73, "magnetic_order": "none"}, "notes_on_the_results": {"notes": ["The free electrons' plasma energy is 4.24 eV (4.4 along a, 4.2 along b and 4.1 along c). With the transitions between bands, the lowest plasmon lies at 9.76 eV, where the mean ε₁ rises through zero and ε₂, with the free electrons' part, is 0.40.", "The mean ε₂ of the transitions between bands is already over 1 at 0.3 eV, the lowest energy that is looked at, so no onset is given. A clear window, in which it stays under 1 just above the plasmon, is looked for only where the plasmon lies under 5 eV.", "At 633 nm, depending on the polarisation, it reflects 64% along a, 71% along b and 63% along c, a contrast of 8 points.", "The absorption of a small sphere of it in water has no strong, clear peak between 0.5 and 5 eV, but rises to 119 μm² per μm³ by 5 eV. The sphere's plasmon needs ε₁ near −3.5 and a small ε₂."]}, "run_times": {"this_property": ["r²SCAN single point with independent-particle optics (8 atoms, 288 k-points, 144-point k-mesh for the optics, 131 bands, k·p interpolation between the k-points): 2.0 min on 4 vCPUs (AMD EPYC)."]}}